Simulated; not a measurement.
{"formula": "V6FeSi", "space_group": "Pm-3", "property": "magnetic moments under pressure", "method": {"name": "r²SCAN, from cells of slightly less and more volume with the shape and atoms relaxed, at 0 K", "program": "dft", "known_error": "In our tests of r²SCAN on three strongly magnetic metals, the net moment's fall with pressure was within 12% of the measured one in two of them, but three times too small in YFe₂, and in 29 crystals whose d ln m/d ln V was 1 or more, another meta-GGA found no magnetic order in half, and typically differed by a factor of two in the rest."}, "notes": ["The remaining notes are on the crystal's structure and ground state.", "r²SCAN puts the magnetic metals Cr, Fe and Co too low in energy beside many of their compounds, so one that has been made can seem unstable, most of all where that element is among its competing phases.", "r²SCAN can give a metal moments that are too large, or that the real one lacks, and can choose the wrong order."], "values": {"log_moment_slope_with_log_volume": 6.82, "hydrostatic_bulk_modulus_GPa": 192}, "structure": {"cell": {"a": 4.655}, "sites": [["V", "6f", 0.2461, 0, 0.5], ["Fe", "1a", 0, 0, 0], ["Si", "1b", 0.5, 0.5, 0.5]], "relaxed_in": "r²SCAN", "starting_structure": "a guess, made by putting other elements into a known structure and scaling its cell"}, "ground_state": {"method": "r²SCAN", "program": "dft", "energy_above_hull_meV_per_atom": 17, "magnetic_order": "antiferromagnetic"}, "notes_on_the_results": {"notes": ["With 2% less and more volume (steps of 0.02 in ln V), and the shape and atoms relaxed, in the same magnetic order, the pressure changes by +3.99 and −3.68 GPa, which is a bulk modulus of 192 GPa.", "The integral of the spin density's size, which is 0.26 μB per atom, changes by −14.78% when squeezed and by +12.49% when stretched, so d ln m/d ln V is 6.82."]}, "run_times": {"this_property": ["r²SCAN relaxation in a fixed cell, 3 runs (16 atoms, 432 k-points, spin-polarised, 3 steps): 22 to 26 s each on 16 vCPUs (AMD EPYC), summing to 70 s."]}}